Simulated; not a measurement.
{"formula": "Y2Sc2CBr4Cl", "space_group": "C2/m", "property": "band gap", "method": {"name": "HSE06, without phonons or spin–orbit coupling", "program": "dft", "known_error": "In our tests HSE06 left no gap in two magnets that are measured to have one of about 1 eV or more."}, "notes": ["The calculation keeps the crystal's symmetry, so it could miss a gap that needs orbitals or charges to order, or atoms to pair.", "The remaining notes are on the crystal's structure and ground state.", "Without a U, r²SCAN+rVV10 can turn an insulating oxide or halide with moments into a metal.", "r²SCAN+rVV10 can give a metal moments that are too large, or that the real one lacks, and can choose the wrong order."], "caution": "The crystal's structure or ground state is in some doubt; see the notes after the results.", "values": {"band_gap_eV": 0.0, "sizes_of_the_largest_moments_within_atomic_spheres_μB": {"Sc": 0.12}}, "structure": {"cell": {"a": 17.117, "b": 3.676, "c": 7.695, "beta": 102.83}, "sites": [["Y", "4i", 0.4995, 0, 0.2126], ["Sc", "4i", 0.1344, 0, 0.0697], ["C", "2a", 0, 0, 0], ["Br", "4i", 0.3275, 0, 0.1644], ["Br", "4i", 0.3311, 0, 0.664], ["Cl", "2c", 0, 0, 0.5]], "relaxed_in": "r²SCAN+rVV10", "starting_structure": "a calculated one from the Open Quantum Materials Database"}, "ground_state": {"method": "r²SCAN+rVV10", "program": "dft", "energy_above_hull_meV_per_atom": 19, "band_gap_eV": 0.0, "magnetic_order": "ferromagnetic", "kind_of_order_is_decided_in_this_method": false}, "notes_on_the_results": {"notes": ["Neither spin has a gap at the Fermi level in HSE06.", "The remaining notes are on the crystal's structure and ground state.", "The crystal's strongest bonds, judged by their lengths, formed layers before its relaxation, and now form a three-dimensional network.", "The magnetic order is undecided, since the lowest states are too close to rank with confidence."]}, "run_times": {"this_property": ["HSE06 single point with band energies (10 atoms, 80 k-points, bands at 11 k-points, spin-polarised): 97 s on 16 vCPUs (Intel Xeon)."]}}